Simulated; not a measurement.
{"formula": "Fe3Si4", "space_group": "C2/m", "property": "band gap", "method": {"name": "HSE06, without phonons or spin–orbit coupling", "program": "dft", "known_error": "In our tests HSE06 closed several narrow gaps, of up to 0.3 eV, and an optical one of 0.75 eV. A zero can also be false where the real crystal has a lower symmetry."}, "notes": ["The remaining notes are on the crystal's structure and ground state.", "r²SCAN puts the magnetic metals Cr, Fe and Co too low in energy beside many of their compounds, so one that has been made can seem unstable, most of all where that element is among its competing phases.", "r²SCAN can give a metal moments that are too large, or that the real one lacks, and can choose the wrong order."], "structure": {"cell": {"a": 11.083, "b": 3.631, "c": 4.749, "beta": 105.84}, "sites": [["Fe", "2a", 0, 0, 0], ["Fe", "4i", 0.2102, 0, 0.3431], ["Si", "4i", 0.1808, 0, 0.8339], ["Si", "4i", 0.4367, 0, 0.6649]], "relaxed_in": "r²SCAN", "starting_structure": "a guess, made by putting other elements into a known structure and scaling its cell"}, "values": {"band_gap_eV": 0.0}, "ground_state": {"method": "r²SCAN", "program": "dft", "energy_above_hull_meV_per_atom": 200, "band_gap_eV": 0.0, "magnetic_order": "antiferromagnetic"}, "run_times": {"this_property": ["HSE06 single point with band energies (14 atoms, 108 k-points, bands at 13 k-points, spin-polarised): 12 min on 16 vCPUs (AMD EPYC).", "HSE06 single point (14 atoms, 108 k-points, spin-polarised): 5.0 min on 16 vCPUs (AMD EPYC).", "Together these used 4.4 vCPU-hours."]}}